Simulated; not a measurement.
{"fragment": "CH3C(CH2)NCCH3", "formula": "C5H8N", "face": "θ-CuAl₂(001)", "about": "Part of a network of reactions for the thermal atomic layer deposition of CuAl2 on itself. The slab was cut from the crystal at rev-vdW-DF2's lattice (a = 6.044, c = 4.870 Å), and is 7.1 Å thick, with its lowest 55% of atoms held and Al outermost. In rev-vdW-DF2 it had the lowest surface energy of 29 endings of 9 low-index faces that aren't polar, each in its smallest cell, at chemical potentials midway between those of the film's equilibria with its two neighbouring solids. In rev-vdW-DF2's tests of this slab with Cl, CO and an adatom, a finer k-mesh than the energies' moved an energy of adsorption by up to 0.07 eV (5.8%), a wider cell (where the site was the same) by 0.02 eV (1.8%), and more held layers by 0.10 eV (8.0%), where the percentages are of those energies' mean size. The film is taken to be this form of the crystal, though it may grow in another, or be amorphous.", "method": "Plane-wave PAW DFT. rev-vdW-DF2 made the structures and vibrations, from starts that learned potentials proposed, and r²SCAN+rVV10, optB88-vdW and RPBE are single points on those structures. optB88-vdW is close kin to rev-vdW-DF2, so their agreement shows little, and RPBE has no dispersion, so it binds large fragments too weakly. A star marks what is adsorbed. Each fragment is alone in its cell on a clean face, where a film that grows is crowded and rough. Energies are electronic, with no zero-point energy unless they say so. The slab is Al64Cu24, with its lowest 48 atoms held, in a cell of 1.46 nm² by 25 Å, with a dipole correction. Its k-mesh is 3×3 for structures and 3×3 for energies, which are extrapolated from a Gaussian smearing of 0.2 eV. Each energy had a search for lower electronic states. rev-vdW-DF2's also tested for a magnet, and the other methods have spin only where it found one. Free molecules and solids were relaxed in rev-vdW-DF2 too, in cells and meshes of their own, and each method has one cutoff for them and the slab. Atoms count as bonded within 1.22 times the sum of their covalent radii plus 0.1 Å, and hollows of different stacking aren't told apart. Wavenumbers are with the slab held still, so by the reduced mass the stretch of a bond to one of its atoms is too low, by up to about half where that atom is much the lighter.", "search": "The learned potential PET-MAD relaxed 112 starts, which were made by docking it at random sites. It then tried 96 changes to the lowest. Another learned potential relaxed 144 more starts. DFT relaxed 2 of the proposed structures.", "known_errors": ["Against 9 binding energies of H, O and small molecules on Ru, Rh and Ir, derived from measurements, the mean absolute error was 0.33 eV (29% of the mean size) in rev-vdW-DF2, 0.49 (43%) in r²SCAN+rVV10, 0.33 (29%) in optB88-vdW and 0.29 (25%) in RPBE. In rev-vdW-DF2, all of them were too strong. RPBE's error is mostly that of NH₃ and two alkanes, which it binds too weakly or not at all. In rev-vdW-DF2, 7 differences between them of over 0.2 eV (0.61 on average) were 25% off, and 100% had the right sign. So rev-vdW-DF2 missed our pass mark (0.2 eV and 25%, with differences under 50% off and 85% right in sign). Trends between faces are barely tested. No measured case had a halogen, a precursor or a large ligand, or was on Mo or a compound.", "A random 75 early fragments were searched again, about three times as hard and from another seed. In rev-vdW-DF2 that found a state over 0.1 eV lower (3% of a mean formation energy) in 6 of them, by at most 0.8 eV. The larger ones among them had had about 50 to 65 starts on PET-MAD, where later ones have 112."], "first_starts_that_became_something_else_on_PET-MAD": {"CH3C(CH2)C(CH3)N*": 1, "cyclo[C(CH3)CH2C(CH3)N]*": 1}, "formation_energy_eV": {"reaction": "5 CH4(g) + NH3(g) → CH3C(CH2)NCCH3* + 7.5 H2(g)", "rev-vdW-DF2": 3.96, "r²SCAN+rVV10": 4.56, "optB88-vdW": 3.77, "RPBE": 5.76, "range": "1.99 eV, 44% of their mean size (0.79 eV without RPBE)", "signs": "agree"}, "in_rev-vdW-DF2": {"bonded": "C to 1 Al; N to 1 Al; C to 2 Al", "bonds_to_the_slab_Å": {"C1–Al(s)": [2.15], "N9–Al(s)": [1.95], "C10–Al(s)": [2.03, 2.09]}, "own_bonds_Å": {"C1–C4": 1.46, "C4–C5": 1.5, "C4–N9": 1.33, "N9–C10": 1.48, "C10–C11": 1.53}, "bader_charge_e": -2.21, "bader_charges_e": {"C1": -0.54, "C4": 0.54, "C5": 0.01, "N9": -1.37, "C10": -0.91, "C11": 0.03}, "work_function_eV": {"clean": 4.06, "with_it": 3.69}, "largest_move_of_a_slab_atom_Å": 0.57, "poses_and_their_eV_above_it_on_the_structures_mesh": [["C to 1 Al; N to 1 Al; C to 2 Al", 0.0], ["C to 1 Al; N to 1 Al; C to 2 Al", 0.14]], "structure_Å": "C1 0.00 0.00 2.38; H2 0.72 0.32 3.15; H3 -0.13 -1.09 2.42; C4 -1.25 0.75 2.44; C5 -1.25 2.02 3.24; H6 -0.22 2.35 3.43; H7 -1.74 1.86 4.22; H8 -1.80 2.83 2.73; N9 -2.29 0.40 1.69; C10 -3.50 1.23 1.48; C11 -4.30 1.58 2.73; H12 -4.50 0.67 3.33; H13 -5.27 2.00 2.45; H14 -3.82 2.31 3.40; Al(s) 0.90 0.30 0.46; Al(s) -1.94 -0.73 0.14; Al(s) -4.77 0.43 0.03; Al(s) -2.83 2.57 0.10"}, "run_times": ["a search for a fragment's poses with the learned potential PET-MAD (102 atoms): 744 s on 16 vCPUs (AMD EPYC).", "relaxations with a learned potential, and not DFT (102 atoms): 20 s on one shared H100.", "rev-vdW-DF2 relaxation of a slab, 3 runs (88 to 102 atoms): 45 to 173 s each on 16 vCPUs (AMD EPYC).", "rev-vdW-DF2 single point on a slab, with a search for lower electronic states, 3 runs (88 to 102 atoms): 29 to 243 s each on 16 vCPUs (AMD EPYC).", "r²SCAN+rVV10 single point on a slab, with a search for lower electronic states, 2 runs (88 to 102 atoms): 112 to 232 s each on 16 vCPUs (AMD EPYC, Intel Xeon).", "optB88-vdW single point on a slab, with a search for lower electronic states, 2 runs (88 to 102 atoms): 32 to 813 s each on 16 vCPUs (AMD EPYC, Intel Xeon).", "RPBE single point on a slab, with a search for lower electronic states, 2 runs (88 to 102 atoms): 34 to 160 s each on 16 vCPUs (AMD EPYC, Intel Xeon).", "rev-vdW-DF2 force constants of an adsorbate by finite differences in the DFT code, 3 runs (102 atoms): 524 to 1,041 s each on 16 vCPUs (AMD EPYC, Intel Xeon)."]}